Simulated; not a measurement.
{"what": "the C 1s, O 1s and Si 2p XPS lines at a defect", "defect": "interstitial C", "place": "0.4 Å into the amorphous SiO₂ from interface 2, the C face, (000-1), of 4H-SiC under SiO₂", "stack": "SiO₂ on the polar faces of 4H-SiC (model 3)", "model": "The clean cell has 280 atoms and is 11.1 × 11.1 Å in the plane. It repeats 15 Å of 4H-SiC and 12 Å of amorphous SiO₂, with no vacuum. In the plane the 4H-SiC has r²SCAN's lattice constant (a = 3.078 Å). The film is one small, fully bonded network of about 2.2 g/cm³, which stands in for the glass. Interface 1 has 11 Si–O bonds to the film, with one C adatom on a hollow between three Si (the H3 site). Interface 2 has six C–Si and three C–O bonds to the film. The cell is one of 48 networks that were annealed by switching bonds under a model of springs, with eight H atoms on chosen sorts of site. The learned potential PET-MAD relaxed the lowest, and r²SCAN chose among eight for a low energy, a clean gap, a small field in the channel and a usual density. The cell was aged until 47 anneals and pushes with PET-MAD proposed nothing that r²SCAN put 0.01 eV lower. r²SCAN then relaxed its atoms and its period. A real interface has many local structures, and this is only one.", "method": "XPS binding energies by ΔSCF in VASP 6.6.1, with plane waves to 420 eV and PAW potentials, in the screened hybrid HSE06, the meta-GGA r²SCAN and the GGA PBEsol, each self-consistent. A binding energy is the total energy with one core electron taken from one atom, less the ground state's, with the atoms held. The valence electrons relax about the hole. The hole is spherical and has no spin, and the other core electrons are frozen, so there are no multiplets, spin–orbit splittings, satellites or widths. The structures were relaxed beforehand in our DFT code's HSE06. The runs have the one k-point (¼, ¼, ¼). The electron leaves the cell, and the hole's periodic images are removed by this study's own solution of Komsa and Pasquarello's model, with the layers' calculated optical permittivities. That leaves a lone hole at its nearest interface, with the thick layer on each side going on for ever, and with any layer of under 8.5 Å between them as it is. No layer has free carriers. The defect has the lowest form that a search found near its site, from starts that were built by rule or proposed by learned potentials. It's named as it was built, and its bonds show what it became. Only a few of the added and near atoms have a hole. Most near ones were picked for a bond to an added atom or for the largest change of their potential in our DFT code, so they aren't typical. Each charge has the spin that a search for lower electronic states found in our DFT code, and keeps it with the hole. Of the charges that stayed at the defect, those given are up to three that HSE06 has lowest as the Fermi level crosses the gap of 4H-SiC, with the one at its top, and the neutral one of a bare O vacancy. None under −4 was tried, and those over +4 only for some impurities and added protons. The defect's own images are removed by that model too, with static permittivities, and its cell is lined up with the clean stack at the far atoms. The PAW files are C, H, O and Si_GW. VASP's warning from BRMIX comes once, as a charged cell's run starts from neutral atoms' densities, and is harmless there. Where mixing didn't settle, a run went on by direct minimisation, and any error from FEXCP is that first try's.", "known_errors": "Against measurements, this study's HSE06 values (r²SCAN's at metals) were off on average by 0.32 eV (28.4%) in 55 shifts of atoms at interfaces or defects (with the right sign in 50 of the 51 of 0.3 eV or more), 0.33 eV (12.1%) in 16 shifts between layers (with the right sign in 16 of the 16 of 0.3 eV or more) and 0.42 eV (42% of a typical shift of 1 eV) in 38 lines counted from another element's or from a metal's Fermi level. Our marks are 25% with nine right signs in ten for each of the first two groups, and 0.5 eV for the third. By those, the first misses. Without GeO₂'s values, whose miss led us to change Ge's PAW file, the first group was 0.29 eV (26.6%) off, and the first misses. 49 more measured values have no calculated one. A measured peak's assignment to a bonding is itself often inferred, and some were measured on another shell, as Ga's and Ge's 3d. Of the shifts in the first two groups, O's 12 were 0.50 eV (32.1%) off; Si's 36 were 0.20 eV (10.8%) off. As a test of the frozen core, HSE06's shifts between gas molecules were set against all-electron ΔSCF in PySCF: C 1s was, on average over 6 shifts, 0.09 eV (2%) off, mostly too large; O 1s was, on average over 15 shifts, 0.02 eV (1%) off; Si 2p was, on average over 5 shifts, 0.26 eV (12%) too large. In r²SCAN, a cell of twice the area moved six shifts in three clean stacks by up to 0.04 eV (4% of a shift of 1 eV), and a 4 × 4 mesh of k-points by up to 0.01. A shift between two layers includes this model's interface dipole. Its error can only be judged from the band offsets, which have the functional's own error too. In our DFT code's HSE06 its barrier for holes from 4H-SiC into amorphous SiO₂, at its (0001) face, is 0.30 eV (11%) under the median of 4 laboratories' measurements, which span 1.1 eV. Over this study's defects the size checks average 0.02, 0.03 and 0.07 eV at charges 0, ±1 and ±2 (about 9, 3 and 6% of the initial-state changes), though far-reaching forms have none. At ±3 and ±4, where few have one, the correction for the defect's images averages 0.4 eV (25%). No higher charge has one, so those are the least sure. ", "notes": ["With the defect in charge +2, Si202 lies 1.6 Å from its own site in the clean stack.", "The Fermi levels given are this cell's. With the changes of HSE06's energies in a cell of twice the area, another charge is the lowest over 7% of the gap, and charge +2 is never the lowest.", "An unpaired electron splits the lines of the atoms that it lies on, and the values are of the mean.", "No value is given where it wasn't run, as r²SCAN's hole had drawn electrons into an empty level. That is so in HSE06 for C281 in charge +2 and C281 in charge 0.", "No value is given where the hole pulls an empty level under the filled ones, and draws electrons into it, which sudden photoemission need not do. That is so in r²SCAN and PBEsol for C281 in charge +2, O226 in charge +2, Si202 in charge +2 and C281 in charge 0.", "No value is given where a run didn't converge or gave no result. That is so in HSE06 for O226 in charge +2."], "conventions": "A shift is positive where the binding energy is higher, and counts from a layer's mean line in the clean stack: C 1s and Si 2p from that of the 4H-SiC and O 1s from that of the amorphous SiO₂. A mean line is that of the layer's regular inner atoms, with their mean initial state and the mean screening of up to three of them. A shift's initial-state part is that of the core's Kohn–Sham level in the ground state, and its final-state part is the rest, which comes from how the hole is screened. Each binding energy is calculated as a difference from the same line in a gas, and put on an absolute scale by the measured C 1s at 290.91 eV in CH₄ (as given in Huang, J. Chem. Theory Comput., 20, 7990, 2024), O 1s at 539.9 eV in H₂O (as given in Huang, J. Chem. Theory Comput., 20, 7990, 2024) and Si 2p at 107.3 eV in SiH₄ (as given in Ozaki, arXiv:1607.05544, 2016). A shift uses no measured value. The valence edge of 4H-SiC is its bulk's, at the layer's middle in the clean stack, in each functional's own bands, and a crystal's includes spin–orbit coupling. Its distance from this cell's last filled level is our DFT code's, with r²SCAN's for PBEsol. A measurement from the Fermi level is higher by that level's height over the edge. An IAO charge is an atom's charge in our DFT code's intrinsic atomic orbitals, in HSE06, without the hole. Atoms keep their numbers in the clean stack. A depth counts from the plane that divides two layers, which an interface's own atoms can lie on either side of. Interface 1 is the Si face, (0001), of 4H-SiC under SiO₂. Interface 2 is the C face, (000-1), of 4H-SiC under SiO₂. Added atoms follow the last. A change is an atom's binding energy with the defect, less its own in the clean stack. Places in Å count from the defect's centre, with z across the layers. In the model of the images the defect is three Gaussian charges of either sign, at that centre and 4 Å above and below it, which add up to its own and are fitted to the far atoms' levels. A size check is what a cell of twice the area, relaxed again, would add to a line's initial-state part, going by the potential at that atom in our DFT code's HSE06. The values don't include it.", "mean_lines_of_the_clean_stack": [{"line": "Si 2p", "layer": "4H-SiC", "inner_atoms": 60, "of_which_a_hole_counts_in_the_mean": 1, "shift_eV": "the zero", "Si 2p binding energy from the valence edge of 4H-SiC, eV": {"HSE06": 99.23, "r²SCAN": 99.6, "PBEsol": 99.8}, "standard_deviation_of_their_initial_state_shifts_in_PBEsol_eV": 0.11, "slope_of_the_layer's_initial_state_shifts_along_z_in_PBEsol_eV_per_nm": -0.14, "part of the line that is screening by the other layers, in the continuum model, eV": 0.04}, {"line": "C 1s", "layer": "4H-SiC", "inner_atoms": 60, "of_which_a_hole_counts_in_the_mean": 1, "shift_eV": "the zero", "C 1s binding energy from the valence edge of 4H-SiC, eV": {"HSE06": 281.51, "r²SCAN": 281.83, "PBEsol": 282.28}, "standard_deviation_of_their_initial_state_shifts_in_PBEsol_eV": 0.09, "slope_of_the_layer's_initial_state_shifts_along_z_in_PBEsol_eV_per_nm": -0.14, "part of the line that is screening by the other layers, in the continuum model, eV": 0.04}, {"line": "Si 2p", "layer": "amorphous SiO₂", "inner_atoms": 13, "of_which_a_hole_counts_in_the_mean": 3, "shift_eV": {"HSE06": 2.88, "r²SCAN": 2.94, "PBEsol": 2.74}, "Si 2p binding energy from the valence edge of 4H-SiC, eV": {"HSE06": 102.11, "r²SCAN": 102.54, "PBEsol": 102.54}, "standard_deviation_of_their_initial_state_shifts_in_PBEsol_eV": 0.11, "slope_of_the_layer's_initial_state_shifts_along_z_in_PBEsol_eV_per_nm": 0.19, "part of the line that is screening by the other layers, in the continuum model, eV": -0.18}, {"line": "O 1s", "layer": "amorphous SiO₂", "inner_atoms": 29, "of_which_a_hole_counts_in_the_mean": 3, "shift_eV": "the zero", "O 1s binding energy from the valence edge of 4H-SiC, eV": {"HSE06": 531.07, "r²SCAN": 531.56, "PBEsol": 531.79}, "standard_deviation_of_their_initial_state_shifts_in_PBEsol_eV": 0.1, "slope_of_the_layer's_initial_state_shifts_along_z_in_PBEsol_eV_per_nm": 0.19, "part of the line that is screening by the other layers, in the continuum model, eV": -0.16}], "the_same_atoms_in_the_clean_stack": [{"atom": "O226", "place": "1.7 Å into the amorphous SiO₂ from interface 2", "bonds_angstrom": {"Si202": 1.611, "Si196": 1.63}, "bond_angles_degrees": [131], "iao_charge": -0.89, "O 1s shift, eV": {"HSE06": -0.58, "r²SCAN": -0.57, "PBEsol": -0.56}, "parts_of_PBEsol's_shift_eV": {"initial_state": -0.01, "final_state": -0.55}}, {"atom": "Si202", "place": "1.2 Å into the amorphous SiO₂ from interface 2", "bonds_angstrom": {"O226": 1.611, "O272": 1.625, "O245": 1.641, "C12": 1.864}, "iao_charge": 1.66, "Si 2p shift, eV": {"HSE06": 1.91, "r²SCAN": 1.94, "PBEsol": 1.79}, "parts_of_PBEsol's_shift_eV": {"initial_state": 0.9, "final_state": 0.89}}], "with_the_defect": [{"charge": "+2", "net_spin_moment_mu_B": 0, "Fermi levels at which our DFT code's HSE06 has it lowest of the charges that stayed at the defect, in eV over the valence edge of 4H-SiC where that layer comes nearest, in a gap of 3.13 eV": [0.0, 0.08], "place": "1.0 Å into the amorphous SiO₂ from interface 2", "new_bonds_angstrom": {"C12–C281": 1.44, "Si202–O234": 1.79, "Si202–C281": 1.94, "O226–C281": 1.3}, "broken_bonds_angstrom": {"C12–Si202": 3.12, "Si202–O226": 2.52}, "atoms_with_a_hole": [{"atom": "C281", "which": "added", "place": "1.0 Å into the amorphous SiO₂ from interface 2", "bonds_angstrom": {"O226": 1.295, "C12": 1.441, "Si202": 1.938}, "bond_angles_degrees": [101, 125, 134], "iao_charge": 0.13, "size_check_eV": 0.05}, {"atom": "O226", "which": "bonded to the added C", "place": "1.5 Å into the amorphous SiO₂ from interface 2", "bonds_angstrom": {"C281": 1.295, "Si196": 1.687}, "bond_angles_degrees": [140], "iao_charge": -0.5, "size_check_eV": 0.02}, {"atom": "Si202", "which": "bonded to the added C", "place": "2.5 Å into the amorphous SiO₂ from interface 2", "bonds_angstrom": {"O272": 1.581, "O245": 1.598, "O234": 1.789, "C281": 1.938}, "iao_charge": 1.66, "Si 2p shift, eV": {"HSE06": 4.19}, "change_eV": {"HSE06": 2.28}, "size_check_eV": 0.04}], "near_atoms_angstrom": {"C281": [0.0, 0.0, 0.0], "O226": [-0.91, -0.73, -0.56], "C12": [0.13, 0.2, 1.42], "Si202": [0.98, 0.62, -1.55], "O272": [1.18, 2.12, -1.1], "Si26": [-0.36, -1.51, 2.28], "Si196": [-1.89, -2.06, -0.23], "H186": [1.01, -2.71, 0.65], "Si27": [-1.19, 1.5, 2.26], "O245": [2.18, -0.33, -2.02], "Si29": [1.84, 0.81, 2.22], "O222": [2.97, -0.42, 0.29], "C8": [-2.08, -1.99, 1.61], "O234": [0.34, 0.81, -3.21], "C10": [0.97, -2.69, 1.74], "H184": [-0.74, 3.22, 0.59], "O255": [-3.24, 1.09, 0.35]}, "PBEsol's initial-state changes of the near atoms' lines, with no hole, eV": {"O226 1s": 2.92, "C12 1s": 2.23, "Si202 2p": 2.29, "O272 1s": 1.45, "Si26 2p": 1.1, "Si196 2p": 1.26, "Si27 2p": 1.21, "O245 1s": 1.73, "Si29 2p": 1.26, "O222 1s": 1.24, "C8 1s": 0.84, "O234 1s": 3.65, "C10 1s": 0.84, "O255 1s": 1.0}}, {"charge": "0", "net_spin_moment_mu_B": 0, "Fermi levels at which our DFT code's HSE06 has it lowest of the charges that stayed at the defect, in eV over the valence edge of 4H-SiC where that layer comes nearest, in a gap of 3.13 eV": [0.3, 2.48], "place": "0.4 Å into the amorphous SiO₂ from interface 2", "new_bonds_angstrom": {"C15–C281": 1.4, "Si202–C281": 2.12, "O222–C281": 1.29}, "broken_bonds_angstrom": {"C15–O222": 2.27}, "atoms_with_a_hole": [{"atom": "C281", "which": "added", "place": "0.4 Å into the amorphous SiO₂ from interface 2", "bonds_angstrom": {"O222": 1.285, "C15": 1.396, "Si202": 2.121}, "bond_angles_degrees": [116, 118, 126], "iao_charge": 0.1, "size_check_eV": 0.0}, {"atom": "O226", "which": "3.6 Å from the defect's centre", "place": "1.6 Å into the amorphous SiO₂ from interface 2", "bonds_angstrom": {"Si196": 1.608, "Si202": 1.657}, "bond_angles_degrees": [145], "iao_charge": -0.9, "O 1s shift, eV": {"HSE06": -1.27, "r²SCAN": -1.26, "PBEsol": -1.23}, "parts_of_PBEsol's_shift_eV": {"initial_state": -0.52, "final_state": -0.71}, "change_eV": {"HSE06": -0.7, "r²SCAN": -0.69, "PBEsol": -0.67}, "parts_of_PBEsol's_change_eV": {"initial_state": -0.52, "final_state": -0.15}, "size_check_eV": -0.01}, {"atom": "Si202", "which": "bonded to the added C", "place": "1.2 Å into the amorphous SiO₂ from interface 2", "bonds_angstrom": {"O226": 1.657, "O272": 1.663, "O245": 1.76, "C12": 2.02, "C281": 2.121}, "iao_charge": 1.5, "Si 2p shift, eV": {"HSE06": 1.76, "r²SCAN": 1.73, "PBEsol": 1.55}, "parts_of_PBEsol's_shift_eV": {"initial_state": 0.95, "final_state": 0.6}, "change_eV": {"HSE06": -0.15, "r²SCAN": -0.21, "PBEsol": -0.25}, "parts_of_PBEsol's_change_eV": {"initial_state": 0.05, "final_state": -0.3}, "size_check_eV": -0.13}], "near_atoms_angstrom": {"C281": [0.0, 0.0, 0.0], "O222": [0.96, -0.24, -0.83], "C15": [0.36, 0.03, 1.35], "Si202": [-1.93, 0.42, -0.78], "Si29": [-0.95, 1.26, 1.89], "Si201": [0.39, -0.43, -2.4], "O245": [-1.18, -0.32, -2.2], "Si28": [-0.08, -1.79, 1.86], "Si30": [2.16, 0.47, 1.78], "H186": [-1.7, -2.28, 0.12], "C12": [-2.53, 0.69, 1.13], "O272": [-1.73, 2.01, -1.24], "C10": [-1.76, -2.26, 1.21], "O251": [0.85, 2.61, -1.5], "Si215": [-0.54, 2.99, -0.76], "C6": [-0.44, 2.92, 1.12], "H188": [1.21, -2.94, 0.13], "O226": [-3.4, -0.23, -1.18]}, "PBEsol's initial-state changes of the near atoms' lines, with no hole, eV": {"O222 1s": 1.16, "C15 1s": -1.01, "Si202 2p": 0.05, "Si29 2p": -0.03, "Si201 2p": 0.05, "O245 1s": -0.57, "Si28 2p": 0.41, "Si30 2p": 0.31, "C12 1s": -0.48, "O272 1s": -0.36, "C10 1s": 0.11, "O251 1s": 0.19, "Si215 2p": 0.1, "C6 1s": 0.05}}, {"charge": "−1", "net_spin_moment_mu_B": 1, "hirshfeld_spins_in_dft's_HSE06": {"O222": 0.13, "C281": 0.44}, "Fermi levels at which our DFT code's HSE06 has it lowest of the charges that stayed at the defect, in eV over the valence edge of 4H-SiC where that layer comes nearest, in a gap of 3.13 eV": [2.49, 3.13], "place": "0.4 Å into the amorphous SiO₂ from interface 2", "new_bonds_angstrom": {"C15–C281": 1.45, "Si202–C281": 1.95, "O222–C281": 1.36}, "broken_bonds_angstrom": {"C15–O222": 2.31}, "atoms_with_a_hole": [{"atom": "C281", "which": "added", "place": "0.4 Å into the amorphous SiO₂ from interface 2", "bonds_angstrom": {"O222": 1.361, "C15": 1.452, "Si202": 1.952}, "bond_angles_degrees": [111, 120, 129], "iao_charge": -0.18, "C 1s shift, eV": {"HSE06": 1.52, "r²SCAN": 1.52, "PBEsol": 1.36}, "parts_of_PBEsol's_shift_eV": {"initial_state": 1.17, "final_state": 0.19}, "size_check_eV": 0.03}, {"atom": "O226", "which": "3.4 Å from the defect's centre", "place": "1.6 Å into the amorphous SiO₂ from interface 2", "bonds_angstrom": {"Si196": 1.601, "Si202": 1.674}, "bond_angles_degrees": [148], "iao_charge": -0.9, "O 1s shift, eV": {"HSE06": -1.94, "r²SCAN": -1.91, "PBEsol": -1.85}, "parts_of_PBEsol's_shift_eV": {"initial_state": -1.13, "final_state": -0.72}, "change_eV": {"HSE06": -1.36, "r²SCAN": -1.34, "PBEsol": -1.29}, "parts_of_PBEsol's_change_eV": {"initial_state": -1.12, "final_state": -0.17}, "size_check_eV": -0.02}, {"atom": "Si202", "which": "bonded to the added C", "place": "1.2 Å into the amorphous SiO₂ from interface 2", "bonds_angstrom": {"O226": 1.674, "O272": 1.681, "O245": 1.783, "C281": 1.952, "C12": 2.089}, "iao_charge": 1.47, "Si 2p shift, eV": {"HSE06": 0.73, "r²SCAN": 0.75, "PBEsol": 0.63}, "parts_of_PBEsol's_shift_eV": {"initial_state": 0.06, "final_state": 0.57}, "change_eV": {"HSE06": -1.17, "r²SCAN": -1.19, "PBEsol": -1.16}, "parts_of_PBEsol's_change_eV": {"initial_state": -0.84, "final_state": -0.32}, "size_check_eV": -0.12}], "near_atoms_angstrom": {"C281": [0.0, 0.0, 0.0], "O222": [1.07, -0.22, -0.81], "C15": [0.4, -0.04, 1.39], "Si202": [-1.76, 0.36, -0.77], "Si29": [-0.86, 1.2, 1.91], "Si201": [0.54, -0.48, -2.34], "O245": [-1.04, -0.32, -2.25], "Si28": [0.0, -1.8, 1.9], "C12": [-2.46, 0.66, 1.18], "H186": [-1.62, -2.31, 0.18], "Si30": [2.18, 0.42, 1.79], "O272": [-1.71, 1.98, -1.23], "Si215": [-0.48, 2.91, -0.73], "O251": [0.9, 2.55, -1.51], "C6": [-0.37, 2.88, 1.15], "C10": [-1.69, -2.3, 1.27], "H188": [1.26, -2.97, 0.18], "O226": [-3.24, -0.33, -1.14]}, "PBEsol's initial-state changes of the near atoms' lines, with no hole, eV": {"O222 1s": -0.6, "C15 1s": -2.0, "Si202 2p": -0.84, "Si29 2p": -0.74, "Si201 2p": -0.98, "O245 1s": -1.52, "Si28 2p": -0.47, "C12 1s": -1.19, "Si30 2p": -0.27, "O272 1s": -1.18, "Si215 2p": -0.51, "O251 1s": -0.43, "C6 1s": -0.49, "C10 1s": -0.51}}], "agreement_of_the_functionals_on_the_changes": {"margin": 0.1, "all methods": {"on_each_atom's_sign": {"agree": 4, "disagree": 0}, "on_each_pair's_order": {"agree": 6, "disagree": 0}}, "r²SCAN against HSE06": {"on_each_atom's_sign": {"agree": 4, "disagree": 0}, "on_each_pair's_order": {"agree": 6, "disagree": 0}, "mean_difference": -0.0125, "mean_absolute_difference_as_percent_of_the_mean_size": 3.3, "mean_absolute_difference_in_changes_between_atoms_as_percent_of_their_mean_size": 6.6}, "PBEsol against HSE06": {"on_each_atom's_sign": {"agree": 4, "disagree": 0}, "on_each_pair's_order": {"agree": 6, "disagree": 0}, "mean_difference": 0.0025, "mean_absolute_difference_as_percent_of_the_mean_size": 6.2, "mean_absolute_difference_in_changes_between_atoms_as_percent_of_their_mean_size": 12.9}}, "median minutes for one hole on 32 CPUs, with each functional starting from the last one's orbitals": {"PBEsol": 3.7, "r²SCAN": 4.8, "HSE06": 18.1}, "run_times": ["single points of the ground state in VASP, in PBEsol, then r²SCAN, then HSE06, 4 runs (280 to 281 atoms): 1,972 to 3,921 s each on 32 vCPUs (AMD EPYC, Intel Xeon).", "single points with a core hole in VASP, in PBEsol, then r²SCAN, then HSE06, 17 runs (280 to 281 atoms): 985 to 4,258 s each on 32 vCPUs (AMD EPYC, Intel Xeon).", "single points with a core hole in VASP, in PBEsol, then r²SCAN, 3 runs (281 atoms): 736 to 777 s each on 32 vCPUs (AMD EPYC, Intel Xeon)."]}